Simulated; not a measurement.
{"formula": "BaSiF6", "space_group": "R-3m", "property": "doping limits", "method": {"name": "r²SCAN supercells of the charged native defects, at one k-point, corrected for their size, and set against HSE06's band edges", "program": "VASP 6.6.1, with our DFT code for the band edges and the permittivity, and pydefect 0.10.1 for the correction", "known_error": "Where two crystals' limits differed by 0.75 eV or more, the one with the lower value had reached the higher measured carrier density in 26 of 26 p-type pairs, mostly against three oxides, and 36 of 47 n-type ones, and in wide gaps the limits can be too hopeful by 0.7 eV or more."}, "notes": ["The limits are from vacancies of Ba, Si and F; the vacancy of a whole SiF₆ ion; interstitial Ba, Si and F; the antisites F on Ba, F on Si, Ba on F and Si on F. Net charges are in brackets, with any spin. With its electrons paired, each is taken at its usual charges, or, if it has none, at growing charges of both signs, up to one that is too great for it, and beyond 4 only as far as its ions' full charges lead. Unpaired electrons are tried where one of those states has a level for them. A listed state needn't be the defect's stable one anywhere in the gap, and at a high charge may include carriers that the host traps beside it. No molecular ion was calculated as an interstitial. The supercell has 64 atoms, and its images lie 9.5 Å apart. There, at one mean-value k-point, away from Γ, VASP relaxed 58 defect structures with PBEsol, and then, with r²SCAN, each defect's best at each charge that it held. A relaxation stops, often at its first step in the second functional, once it is predicted to gain under 4 meV more in the first or 8 meV in the second, and that gain is counted. One that runs out of steps may have up to 50 meV left. The size correction (after Kumagai and Oba) uses a static permittivity of 7.1 to 7.4 by axis.", "A limit is the Fermi level at which the first of these native defects costs nothing, and says nothing of whether a dopant dissolves or is shallow. The growth may be as rich in F as the element is at 0 K, and isn't limited by the hot gas.", "The remaining notes are on the crystal's structure and ground state.", "The gap of a halide in r²SCAN is typically 25 to 35% too narrow, by our tests."], "caution": "Some of these results are doubtful; see the notes after them.", "structure": {"cell": {"a": 7.199, "c": 6.981}, "sites": [["Ba", "3a", 0, 0, 0], ["Si", "3b", 0, 0, 0.5], ["F", "18h", 0.1099, 0.8901, 0.643]], "relaxed_in": "r²SCAN", "starting_structure": "a measured one from the Crystallography Open Database"}, "values": {"host_band_gap_eV": 10.16, "p_type_limit_above_valence_band_eV": 0.08, "n_type_limit_below_conduction_band_eV": 2.44, "growth_for_these_limits": "the best for each doping", "are_only_lower_bounds": true}, "ground_state": {"method": "r²SCAN", "program": "our DFT code", "energy_above_hull_meV_per_atom": 0, "magnetic_order": "none"}, "notes_on_the_results": {"notes": ["Aligned by the mean electrostatic potential, HSE06's valence-band top lies 1.15 eV below r²SCAN's, and its conduction-band bottom 0.25 eV above r²SCAN's, whose gap is 8.77 eV with the supercell's settings. The chemical potentials are bounded by the crystal's competing phases, calculated in our DFT code with r²SCAN at 0 K. Any lower form of its own formula is ignored.", "p-type limit: 0.08 eV, counted from the valence-band top into the gap. With the Fermi level there, the SiF₆ vacancy (2+) and the F vacancy (+) cost nothing. This is in the growth that favours p-type doping most, with chemical potentials, counted from the elements at 0 K, of −13.40 eV for Ba, −17.32 eV for Si and 0.00 eV for F, in equilibrium with F₂.", "In that growth, with the Fermi level at the valence-band top, the formation energies, in the order in which the donors would pin it, are −0.16 eV for the SiF₆ vacancy (2+), −0.08 eV for the F vacancy (+), 0.23 eV for interstitial F (+), 7.35 eV for interstitial Si (4+), 9.58 eV for interstitial Si (3+, spin 1/2), 11.80 eV for Si on F (3+), 6.74 eV for the SiF₆ vacancy (+, spin 1/2), 16.39 eV for Si on F (2+, spin 1/2) and 20.75 eV for Si on F (+). For interstitial Ba (2+), a lower form of interstitial Si (4+), Ba on F (+), Ba on F (3+) and Si on F (5+) there is only a rough estimate from PBEsol, by which each would pin the Fermi level later. Around the SiF₆ vacancy (2+), its 2 nearest Ba (at first 3.49 Å away) move about 0.1 Å outwards, counted from where the ion's middle was.", "n-type limit: 2.44 eV, counted from the conduction-band bottom into the gap. With the Fermi level there, the Ba vacancy (2−) costs nothing. This is in the growth that favours n-type doping most, with chemical potentials, counted from the elements at 0 K, of −3.46 eV for Ba, 0.00 eV for Si and −4.54 eV for F, in equilibrium with elemental Si and solid BaF₂ from the Materials Project.", "In that growth, with the Fermi level at the conduction-band bottom, the formation energies, in the order in which the acceptors would pin it, are −4.87 eV for the Ba vacancy (2−), −5.90 eV for the Si vacancy (4−), −2.57 eV for F on Ba (3−), −0.72 eV for interstitial F (−), −0.65 eV for the F vacancy (−), −0.31 eV for the Si vacancy (3−, spin 1/2), 0.43 eV for F on Ba (2−, spin 1/2), 0.80 eV for Si on F (3−), 1.52 eV for Si on F (2−, spin 1/2), 4.46 eV for F on Si (3−), 2.94 eV for Si on F (−, spin 1), 10.72 eV for F on Si (2−, spin 1/2), 8.50 eV for F on Ba (−) and 17.57 eV for F on Si (−, spin 1). For a lower form of F on Ba (3−), F on Si (5−), F on Si (4−), Ba on F (−) and Ba on F (3−) there is only a rough estimate from PBEsol, by which each would pin the Fermi level later. Around the Ba vacancy (2−), its 12 nearest F (at first 2.79 to 2.84 Å away) move about 0.1 Å outwards.", "HSE06 often falls short in a gap this wide. DD-RSH-CAM, a hybrid whose exact exchange follows the crystal's screening in r²SCAN, puts the band edges 14.5 eV apart, by our DFT code and without spin–orbit coupling. With its edges in place of HSE06's, the same defects would give a p-type limit of 3.26 eV and an n-type limit of 3.56 eV. That can't be trusted across so large a difference, but the limits from HSE06 are probably too hopeful.", "F on Ba (+) and F on Si (+) are left out, since each doesn't hold that charge here, and takes electrons from the valence band or from distant atoms. Whether a defect holds a charge was tested only in PBEsol or r²SCAN, so a state that is left out might be held with the Fermi level between r²SCAN's band edge and HSE06's. The p-type limit lies beyond r²SCAN's own band edge, so such a state could pin the Fermi level sooner. One of the runs for each of F on Si (+) and Si on F (5+) gave no usable energy, so a cheaper form may have been missed.", "A self-trapped hole in the perfect crystal, which isn't counted here, costs nothing with the Fermi level 1.35 eV above the valence-band top, so by this method it pins the Fermi level there first."]}, "run_times": {"this_property": ["Our DFT code, r²SCAN single point (8 atoms, 100 k-points): 5 s on 4 vCPUs (AMD EPYC).", "Our DFT code, HSE06 single point (8 atoms, 54 k-points): 10 s on 16 vCPUs (AMD EPYC).", "Our DFT code, r²SCAN single point with band energies (8 atoms, 160 k-points, bands at 4 k-points): 6 s on 4 vCPUs (AMD EPYC).", "Our DFT code, r²SCAN DFPT Γ-point phonons, permittivity and Born charges with their ground state (8 atoms, 100 k-points, further k-points of its own for the field's response): 11 s on 16 vCPUs (AMD EPYC).", "pydefect, finite-size charge corrections, 81 runs: 2 to 3 s each on 4 vCPUs, summing to 2.9 min.", "Our DFT code, r²SCAN DFPT permittivity and Born charges with their ground state (8 atoms, 100 k-points, further k-points of its own for the field's response): 15 s on 4 vCPUs (AMD EPYC).", "Our DFT code, RPA@r²SCAN dielectric matrix at one q-point with its ground state (8 atoms, 2×2×2 k-mesh, 938 empty bands, 150 eV screening cutoff): 6 s on 16 vCPUs (AMD EPYC).", "Our DFT code, DD-RSH-CAM single point (8 atoms, 54 k-points): 14 s on 16 vCPUs (AMD EPYC).", "Its runs, timed or not, include those on the perfect crystal, and any on an element, but not those behind its hull of competing phases."]}}